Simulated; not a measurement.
{"formula": "BaSrCuGeSi2", "space_group": "Fmmm", "property": "Bader charges", "method": {"name": "r²SCAN, with Bader's analysis of the density", "program": "our DFT code", "known_error": "In our tests on over 100 crystals, our DFT code's and VASP's mean charges of an element differed by 0.01 e in the median, and by about 0.3 e at most, in perchlorates, where our DFT code's match a calculation with all the electrons."}, "notes": ["A Bader charge is not an oxidation state: in a salt it's usually smaller, and in an alloy it also counts how the atoms share the space.", "Our own script averages the atoms' charges, and gives any maximum of the density on a bond between two like atoms of a non-metal or metalloid to those atoms.", "Electrons between the atoms, as in an electride, count as an atom's unless the density has a maximum there."], "values": {"mean_charges_e": {"Ba": 1.21, "Sr": 1.4, "Cu": -0.42, "Ge": -0.92, "Si": -0.63}, "mean_basin_volumes_Å3": {"Ba": 26.6, "Sr": 20.6, "Cu": 20.6, "Ge": 28.4, "Si": 25.3}}, "structure": {"cell": {"a": 8.385, "b": 9.742, "c": 14.378}, "sites": [["Ba", "8h", 0, 0.244, 0], ["Sr", "8f", 0.25, 0.25, 0.25], ["Cu", "8i", 0, 0, 0.3368], ["Ge", "8i", 0, 0, 0.1702], ["Si", "16n", 0.245, 0, 0.4162]], "relaxed_in": "r²SCAN", "starting_structure": "a calculated one from the Open Quantum Materials Database"}, "ground_state": {"method": "r²SCAN", "program": "our DFT code", "energy_above_hull_meV_per_atom": 13, "magnetic_order": "none"}, "run_times": {"this_property": ["Our DFT code, r²SCAN single point with Bader charges (12 atoms, 288 k-points): 41 s on 4 vCPUs (AMD EPYC)."]}}